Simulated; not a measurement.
{"formula": "InAlN2", "space_group": "Pmc2_1", "property": "a calculation that gave no result", "of": {"calculation": "a search for hops in a learned potential", "settings": {"ion": "N", "by": "interstitial"}}, "method": {"name": "a search for hops in a learned potential, for the crystal as relaxed in r²SCAN", "program": "UPET 0.3.1, and the DFT code"}, "notes": ["The remaining notes are on the crystal's structure and ground state.", "The gap in r²SCAN is typically 20 to 30% too narrow, by our tests."], "structure": {"cell": {"a": 3.294, "b": 5.771, "c": 5.372}, "sites": [["In", "2a", 0, 0.176, 0], ["Al", "2b", 0.5, 0.3394, 0.4984], ["N", "2a", 0, 0.1893, 0.5937], ["N", "2b", 0.5, 0.3659, 0.1484]], "relaxed_in": "r²SCAN", "starting_structure": "an ordered model of a disordered alloy, made by putting other elements into a structure from the Materials Project or the Crystallography Open Database and relaxing it with the learned potential PET-OMat"}, "ground_state": {"method": "r²SCAN", "program": "dft", "energy_above_hull_meV_per_atom": 39, "magnetic_order": "none"}, "notes_on_the_results": {"notes": ["No barrier is given for interstitial N, since the search in the learned potential failed to reach the saddle of a hop that may decide the barrier, and a second search, in PET-OMat, gave no sound path either. So DFT had no sound path to calculate. The search ran in the learned potential PET-MAD, in a supercell of 64 atoms that repeats every 10.3 Å, with the crystal's lattice held. The interstitial and its saddles were then relaxed again in a cell of 256 atoms (15.8 Å), whose energies are given. The potential has no notion of charge. The interstitial can rest in several forms. Form A is at (0.17, 0.14, 0.54), with 1 Al at 1.87 Å, 1 In at 2.17 Å and 1 N at 1.30 Å. Form B, which is 0.35 eV higher, is at (0.06, 0.72, 0.03), with 2 Al at 1.85 to 2.03 Å and 1 N at 1.30 Å. Form C, which is 0.62 eV higher, is at (0.50, 0.23, 0.16), with 1 Al at 2.06 Å, 2 In at 2.14 Å and 1 N at 1.31 Å. Form D, which is 0.72 eV higher, is at (0.50, 0.45, 0.25), with 2 Al at 1.83 to 1.93 Å and 1 N at 1.31 Å. Energies are counted from the interstitial's lowest form. The interstitial's lowest hops are one from form A to form A, of 0.69 Å, with its saddle at 0.15 eV; one from form C to form D, of 0.77 Å in the bc plane, at 0.78 eV; one from form A to form D, of 2.90 Å, at 2.13 eV; one from form A to form C, of 2.85 Å, at 2.13 eV; one from form A to form D, of 2.73 Å, at 2.15 eV. Of 40 candidate hops, 33 were followed to a saddle, and 15 of those proved to be several hops in a row. As the potential relaxes them, without DFT, the hops that it followed to a saddle cross the crystal along a at 2.13 eV, which is at best an upper limit. That figure doesn't count as a value. Halfway along, and roughly relaxed by the potential in the smaller cell, one hop whose saddle wasn't reached lies at 0.78 eV. The search broke down there, so that is no result. Its band had its highest image at 5.29 eV when given up, which is no result either. The search was then repeated with PET-OMat as the potential. As the potential relaxes them, without DFT, the hops that it followed to a saddle cross the crystal along a at 1.90 eV, which is at best an upper limit. That figure doesn't count as a value. Halfway along, and roughly relaxed by the potential in the smaller cell, one hop whose saddle wasn't reached lies at 1.46 eV. The search broke down there, so that is no result. Its band had its highest image at 1.01 eV when given up, which is no result either. Every barrier, place, length and energy here, but the perfect crystal's, comes from structures that the learned potential relaxed and DFT didn't. Fixed settings of the search for hops, unless a run says otherwise: BFGS relaxes the defect's forms to 0.015 eV/Å or for 150 steps, whichever comes first. A band starts with 5 to 9 images between its ends, and has springs of 1 eV/Å² and the improved tangent. FIRE moves it to 0.3 eV/Å or for 25 steps, and then, with its top image climbing and looser limits for the others, to 0.04 eV/Å or for 80 steps. A band that passes a resting place is split there. A top image that hasn't settled is then moved on its own, by BFGS. A hop is given up if its ends relax to other places, if over 0.12 eV/Å is left on its top image, or if an atom jumps over 2.2 Å between images. In a larger cell BFGS relaxes each form and saddle to 0.01 eV/Å or for 110 steps, with a saddle kept from moving along its band. Any band still running 120 minutes into the search is stopped, and so is any relaxation at 180 minutes. Within one search, any second potential only recalculates the energies, with no atom moved, and its figures aren't given here.", "The remaining notes are on the crystal's structure and ground state.", "Another structure of this formula, one from the Materials Project in space group Pna2_1, lies 26 meV per atom below the crystal."]}, "run_times": {"this_calculation": ["The learned potential PET-MAD, relaxations and nudged elastic bands for an interstitial's hops (65 atoms, at least 33 paths, minima and saddles relaxed again with 257 atoms): 80 min on 16 vCPUs (Intel Xeon).", "The learned potential PET-OMat, relaxations and nudged elastic bands for an interstitial's hops (65 atoms, at least 28 paths, minima and saddles relaxed again with 257 atoms): 1.8 h on 16 vCPUs (AMD EPYC).", "Together these used 50 vCPU-hours."]}}